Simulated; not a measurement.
{"formula": "NdAlO3", "space_group": "Pm-3m", "property": "infrared spectrum", "method": {"name": "r²SCAN, from the harmonic vibrations at Γ and the Born charges", "program": "our DFT code", "known_error": "In our tests of r²SCAN on 200 measured infrared and Raman lines of 41 crystals, half of the frequencies were within 1.6% and nine in ten within 7%, soft ones worst, but no intensity was compared with a measurement; none of those tests used our PAW files with 4f in the core."}, "notes": ["By symmetry, the optical modes are 3T1u, seen in infrared spectra alone; and T2u, seen in neither.", "Only a few kinds of bond are examined in naming a mode's motion, so it may also stretch others.", "The lines are at their harmonic, transverse frequencies. Stability away from Γ wasn't calculated. Intensities are areas, averaged over directions and for a mole of the formula as it's written. A relative one has the largest as 100, and is null where symmetry forbids the line. Only the main shares of the kinetic energy are given.", "The remaining notes are on the crystal's structure and ground state.", "A real form can lie above another if it is made at high pressure or temperature. DFT can also misrank two forms, as r²SCAN puts rutile above anatase, and hcp Co above bcc.", "Nd is calculated as trivalent, with its 4f electrons held in the core, so their moment and levels are left out. Its PAW file is pslibrary's, regenerated with an added f projector that was set by agreement with VASP.", "The gap in r²SCAN is usually too narrow, but the 4f levels that are left out, above all Pr's and Tb's, can really lie inside a wide gap, and make the real one narrower still."], "caution": "Some of these results are doubtful; see the notes after them.", "structure": {"cell": {"a": 3.746}, "sites": [["Nd", "1a", 0, 0, 0], ["Al", "1b", 0.5, 0.5, 0.5], ["O", "3c", 0, 0.5, 0.5]], "relaxed_in": "r²SCAN", "starting_structure": "a calculated one from the Materials Project"}, "values": {"infrared_active_lines": 3, "strongest_line_cm-1": 437, "its_intensity_km_per_mol": 2086, "total_intensity_km_per_mol": 4567, "highest_polar_longitudinal_frequency_cm-1": 786, "lines": [{"frequency_cm-1": 125, "symmetry": "T1u", "relative_intensity": 88, "raman_active": false, "kinetic_energy": "O 55%, Nd 33%"}, {"frequency_cm-1": 285, "symmetry": "T2u", "relative_intensity": null, "raman_active": false, "kinetic_energy": "O 100%"}, {"frequency_cm-1": 437, "symmetry": "T1u", "relative_intensity": 100, "raman_active": false, "kinetic_energy": "Al 64%, O 35%"}, {"frequency_cm-1": 712, "symmetry": "T1u", "relative_intensity": 31, "raman_active": false, "kinetic_energy": "O 89%", "motion": "stretches Al–O"}]}, "ground_state": {"method": "r²SCAN", "program": "our DFT code", "energy_above_hull_meV_per_atom": 21, "magnetic_order_without_4f_moments": "none"}, "notes_on_the_results": {"notes": ["The second strongest line, at 125 cm⁻¹, is 88% as strong as the strongest, so a small error could make them change places.", "The Born charges, as means over directions and each element's atoms, are 4.42 for Nd, 2.89 for Al and −2.44 for O. A flat surface's strongest phonon polariton, at which the permittivity is −1, lies at 764 cm⁻¹, and most of its motion is that of lines of higher frequency than the one at 437 cm⁻¹.", "The remaining notes are on the crystal's structure and ground state.", "The crystal lies 21 meV per atom above another structure of this formula, one from the Materials Project in space group R-3c."]}, "run_times": {"this_property": ["Our DFT code, r²SCAN DFPT Γ-point phonons, permittivity and Born charges with their ground state (5 atoms, 256 k-points, 256-point k-mesh for the field's response in a reduced basis, 1,152-point k-mesh for the sum of the electric susceptibility): 1.8 min on 4 vCPUs (Intel Xeon)."]}}